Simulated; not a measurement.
{"material": "amorphous Ge₂₆Te₃₉Se₃₅", "family": "selector and phase-change alloys", "design": {"base": "Te", "second": "Ge", "second_percent": 26, "third": "Se", "third_percent": 35, "fourth": null, "fourth_percent": 0}, "nominal_atomic_percent": {"Ge": 26.0, "Se": 35.0, "Te": 39.0}, "method": "A learned potential (a NEP) cooled 6 melts of about 100 atoms (starting temperature 1200 K) at 0.7 K/ps, under 0.3 GPa, and another, PET-MAD, annealed them. r²SCAN+rVV10 then relaxed each glass's atoms and volume at 0 K. The melts were cooled under a load, which was chosen to bring six trial glasses near their measured densities. So fast a quench leaves more disorder than a real glass has, and the composition may really crystallise or unmix. The cells were relaxed in r²SCAN+rVV10 at one k-point, without spin, first by VASP and then more tightly by our DFT code, which moved a cell's atoms by up to 0.14 Å. The density, the neighbours, the spectrum and HSE06's levels are our DFT code's, of the cells as it left them. The moduli, the formation energy and any dielectric constant are VASP's, of the cells as VASP had left them. A cell counts as relaxed if no force is over 0.15 eV/Å. A learned potential proposes how the ions follow a strain or a field, and directions in which it slides are pinned. That can leave one cell's modulus a fifth too high. The moduli are Voigt's averages, an upper bound. Neighbours are counted within 0.4 Å of the sum of their covalent radii but not across four-membered rings, and their means are over the atoms. The mean bond length averages each kind of bond's median. The formation energy is from the elements' crystals and molecules, whose runs had their own cutoff and k-meshes, with no correction. The electrons' responses are plain r²SCAN's. The spectrum is our DFT code's, of independent electrons on a 2×2×2 mesh, with the empty bands raised by HSE06's shift. Tauc's line is fitted where α is 100,000 to 400,000 per cm. The index is at 1550 nm, from that spectrum alone. The index leaves out the defects' absorption, below the Tauc gap or under 0.25 eV in r²SCAN. From that cut up to the foot of the range of Tauc's fit, or to 0.2 eV above the cut if that is higher, ε₂ is capped by a curve of Tauc's form, (1 − cut/E)², which is scaled to meet the spectrum there, so that ε₂ falls to zero with no step. That shape is a choice. The index's standard error holds the cut and the cap still. A nearly gapless cell's index can be a fifth from the others'. The gap between a cell's HSE06 levels is left out where its gap at Γ in r²SCAN+rVV10 is under 0.25 eV, as such a cell may have a lower state with spin. In plain r²SCAN the mean gap of the cells whose HSE06 gaps are given is 0.69 eV at Γ, but 0.57 eV on the spectrum's mesh, so a gap at Γ can overstate a cell's band gap.", "check_against_measurements": {"summary": "Against measurements on chalcogenide films and glasses, this method's mean error, and its root-mean-square error in a change, were: density 3% low and 4% (32 cases, and 1 with no value); Young's modulus 14% low and 20% (32 cases); index 7% high and 11% (18 cases); dielectric constant κ 4% high and 24% (8 cases, and 2 with no value); Tauc gap 22% low and 29% (27 cases). Over amorphous materials of all sorts, they were 1% high and 2% for 50 bond lengths, and 1% high and 13% for 53 coordination numbers. Between like materials the Tauc gap did no better than predicting no change. There were too few cases to judge dielectric constant κ. No formation energy or thermal conductivity was compared. The check didn't have the cap on the spectrum, or our DFT code's relaxation, spectra and levels, so the errors with those are untested.", "properties": {"density": {"bar": "met", "least_change_taken_as_resolved": "10%"}, "Young's modulus": {"bar": "missed, with an error in a change of 20%, against a bar of 13% and 44% for predicting no change", "least_change_taken_as_resolved": "22%"}, "refractive index": {"bar": "missed, with an error in a change of 11%, against a bar of 3.5% and 22% for predicting no change", "least_change_taken_as_resolved": "13%"}, "mean bond length": {"bar": "missed, with an error in a change of 2.7% among films, against a bar of 2% and 22% for predicting no change", "least_change_taken_as_resolved": "4%"}, "mean coordination number": {"bar": "missed, with an error in a change of 13% (15% among films), against a bar of 10% and 69% for predicting no change", "least_change_taken_as_resolved": "17%"}}, "failed": {"Tauc gap, between like materials": "an error in a change of 29%, against a bar of 9% and 24% for predicting no change"}}, "density_g_per_cm3": {"mean": 4.877, "standard_error": 0.03, "cells": 6}, "youngs_modulus_gpa": null, "refractive_index": {"mean": 3.23, "standard_error": 0.07, "cells": 6}, "tauc_gap_ev": {"mean": 0.963, "standard_error": 0.052, "cells": 6}, "mean_coordination": {"mean": 2.55, "standard_error": 0.011, "cells": 6}, "mean_bond_length_angstrom": {"mean": 2.524, "standard_error": 0.004, "cells": 6}, "formation_energy_ev_per_atom": {"mean": -0.064, "standard_error": 0.003, "cells": 6}, "reuss_lower_bound_on_youngs_modulus_gpa": null, "neighbours": {"Ge": {"Ge": {"number": 0.064, "median_distance_angstrom": 2.474}, "Se": {"number": 2.462, "median_distance_angstrom": 2.385}, "Te": {"number": 1.378, "median_distance_angstrom": 2.616}}, "Se": {"Ge": {"number": 1.829, "median_distance_angstrom": 2.385}, "Te": {"number": 0.176, "median_distance_angstrom": 2.582}}, "Te": {"Ge": {"number": 0.919, "median_distance_angstrom": 2.616}, "Se": {"number": 0.158, "median_distance_angstrom": 2.582}, "Te": {"number": 1.043, "median_distance_angstrom": 2.786}}}, "spectrum": {"note": "Near and below the gap it includes the defect states that so fast a quench leaves. There one cell's transition can dominate, and so coarse a mesh can exaggerate it. Points that those lowest transitions dominate are left out.", "photon_energy_ev": [1.0, 1.5, 2.0, 2.5, 3.0, 3.5, 4.0], "epsilon_2": [0.787, 3.526, 6.82, 9.155, 9.709, 8.79, 8.112]}, "each_cells_hse06_gap_between_levels_at_gamma_ev": [1.092, null, 1.159, 1.025, 0.778, 1.18], "hse06_shift_of_the_spectrum_ev": 0.4, "each_cells_refractive_index": [3.103, 3.225, 3.247, 3.19, 3.534, 3.057], "notes_on_the_results": {"why_null": "Values of youngs_modulus_gpa and reuss_lower_bound_on_youngs_modulus_gpa that aren't known to be sound are left out.", "remarks": ["Cell 1 gave no response to a field. The electrons didn't reach self-consistency.", "Cell 2 gave no response to a field. As VASP had left it, its gap in r²SCAN is under 0.25 eV, which is too narrow for a finite field.", "Cell 3 gave no response to a field. The electrons didn't reach self-consistency.", "HSE06's highest filled and lowest empty levels at Γ may be a defect's.", "HSE06's shift is how much further apart it puts the six levels on each side of the gap, on average, than r²SCAN does.", "Tauc's line is fitted to the cells' mean r²SCAN spectrum of independent electrons, raised by HSE06's shift, where α is 100,000 to 400,000 cm⁻¹.", "The cells that have a spectrum have a mean density of 4.877 g/cm³.", "The index depends on the place and the shape of its cut. With a linear ramp from 0.2 eV below the cut to 0.2 eV above it, in place of the cap, it would be 3.264."]}, "run_times": ["melt and quench on a learned NEP in LAMMPS, and an anneal on PET-MAD-S 1.6, 6 runs (100 atoms): 1,046 to 1,864 s each on 4 vCPUs (AMD EPYC).", "r²SCAN+rVV10 relaxation in our DFT code, 6 runs (100 atoms): 127 to 200 s each on 8 vCPUs (AMD EPYC).", "r²SCAN optical spectrum and HSE06 levels in our DFT code, 6 runs (100 atoms): 138 to 329 s each on 16 vCPUs (AMD EPYC, Intel Xeon)."]}